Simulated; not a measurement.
{"step": "Al(CH3)3F* → Al(CH3)3* + F*", "covered_by": "F*, 18 in the cell, or 16.7 a nm²", "face": "RuAl(100)", "about": "Part of a network of reactions for the thermal atomic layer deposition of RuAl on itself. The slab was cut from the crystal at rev-vdW-DF2's lattice (a = 2.993 Å), and is 8.8 Å thick, with its lowest 57% of atoms held and Al outermost. In rev-vdW-DF2 it had the lowest surface energy of 8 endings of 5 low-index faces that aren't polar, each in its smallest cell, at chemical potentials midway between those of the film's equilibria with its two neighbouring solids. In rev-vdW-DF2's tests of this slab with Cl, CO and an adatom, a finer k-mesh than the energies' moved an energy of adsorption by up to 0.02 eV (0.9%), a wider cell (where the site was the same) by 0.02 eV (0.9%), and more held layers by 0.02 eV (1.2%), where the percentages are of those energies' mean size.", "method": "Plane-wave PAW DFT in our DFT code. rev-vdW-DF2 made the structures and vibrations, from starts that learned potentials proposed, and r²SCAN+rVV10, optB88-vdW and RPBE are single points on those structures. optB88-vdW is close kin to rev-vdW-DF2, so their agreement shows little. RPBE has no dispersion, so it binds large fragments too weakly, to the slab and to each other. A star marks what is adsorbed. Energies are electronic, with no zero-point energy unless they say so. PET-MAD ran with D3 dispersion. The slab is Al48Ru36, with its lowest 48 atoms held, in a cell of 1.07 nm² by 30 Å, with a dipole correction. Its k-mesh is 2×2 shifted for structures and 3×3 for energies, which are extrapolated from a Gaussian smearing of 0.2 eV. Each energy had a search for lower electronic states. rev-vdW-DF2's also tested for a magnet, and the other methods have spin only where it found one. In a bond or a structure the slab's atoms are marked (s) and the layer's (l), and z is from the slab's highest atom under the layer alone. Atoms count as bonded within 1.22 times the sum of their covalent radii plus 0.1 Å, and hollows of different stacking aren't told apart. Wavenumbers are with the slab held still, so by the reduced mass the stretch of a bond to one of its atoms is too low, by up to about half where that atom is much the lighter. The layer is held still too, so the stretch of a heavy atom's bond to one of its light atoms can be several times too low. The layer's copies are spectators, and whatever the equation names is added to them. Every structure has that same count, which stay whole on the slab but are arranged anew, and its energy is taken against the layer alone, as its own search arranged it, which needn't be the lowest way. What is added can squeeze the spectators into the rest of a small cell, which can cost more than on a wide face at this coverage. Only a metal atom that is added, bare or in a complex, may bond to spectators, and not if one of its ligands is their like. Any other bond to one counts as another species, and so as another step. Whether such a layer would form, or last at a process's temperature, isn't tested here. Each reactant and product is at its lowest found, in a cell of its own with the whole layer.", "the_layer_alone_in_rev-vdW-DF2": {"copies_by_their_bonds": {"F to 2 Al": 17, "F to 2 Al and 2 Ru": 1}}, "search": "The learned potential PET-MAD began 36 scans and 80 guesses with the bonds half made, tried tops in 96 further arrangements of the spectators, and refined the lowest. Another search began from a low pose of Al(CH3)3F* that DFT had relaxed, and DFT also tried pulling that apart. DFT tried only the lowest few paths, and a lower one may exist. Moves between sites, of the spectators too, are taken to be faster than the step.", "known_errors": ["Against 15 barriers of small molecules on Ru, Rh, Ir and NiAl, derived from measurements (three are those of functionals that match molecular beams, one of them RPBE), the mean absolute error was 0.41 eV (46% of the mean size) in rev-vdW-DF2, 0.50 (55%) in r²SCAN+rVV10, 0.35 (39%) in optB88-vdW and 0.16 (18%) in RPBE. On average rev-vdW-DF2 put the 7 from the gas 0.56 eV (77%) too low, the 5 splittings on the surface 0.29 eV (31%) too low and the 3 recombinations 0.28 eV (22%) too high. In rev-vdW-DF2, 29 differences between them of over 0.2 eV (0.87 on average) were 58% off, and 86% had the right sign. So rev-vdW-DF2 missed our pass mark (0.2 eV and 25%, with differences under 50% off and 85% right in sign). RPBE met it. Trends between faces are barely tested. No measured case had a halogen, a precursor or a large ligand, or was on Mo or a silicide.", "In all 26 whole reactions that were checked against tabulated enthalpies (of metal halides, carbonyls and RuO₄), all four methods put the way from the gaseous precursor to the film too far uphill, by a mean 1.6 to 1.9 eV a molecule (47% to 57% of the mean size). Their spread doesn't show this error, and how it's shared among the steps is unknown.", "That check is of clean faces. Among spectators only two values were checked, water's binding among O on Ru and CO's barrier to burning among O on Rh (with 0.44 of a layer, against the measured 0.5), and the mean absolute error was 0.18 eV (20% of the mean size) in rev-vdW-DF2, 0.33 (37%) in r²SCAN+rVV10, 0.18 (21%) in optB88-vdW and 0.27 (30%) in RPBE. These are too few for a pass.", "A lower arrangement may exist. A fragment that is no step's reactant has seldom had such a start.", "Of 161 random states and tops on covered faces, a search twice as long from another seed found one lower by over 0.1 eV for 29 (18%), by 1.12 eV at most, and only a higher one for 25. It found one for 1 of the 2 that had none.", "In 14 random cases with no spin in the narrower cells, VASP's r²SCAN+rVV10 gave the saddles' heights over their two ends within 0.008 eV of this program's on average (1.0% of their mean size), and 0.04 eV at worst."], "outcome": "The top is a saddle that was converged on DFT's forces, with a negative curvature along its mode. DFT relaxations from its two sides gave the structures before and after it. Those could stop at 0.05 eV/Å, so either may be a shelf and no true minimum.", "top_above_the_reactants_eV": {"covered": {"rev-vdW-DF2": 0.68, "r²SCAN+rVV10": 0.67, "optB88-vdW": 0.65, "RPBE": 0.92, "range": "0.27 eV, 37% of their mean size (0.03 eV without RPBE)"}, "clean": {"rev-vdW-DF2": 0.44, "r²SCAN+rVV10": 0.59, "optB88-vdW": 0.41, "RPBE": 0.3}}, "top_above_the_products_eV": {"covered": {"rev-vdW-DF2": 0.59, "r²SCAN+rVV10": 0.68, "optB88-vdW": 0.59, "RPBE": 0.81, "range": "0.22 eV, 33% of their mean size (0.09 eV without RPBE)"}, "clean": {"rev-vdW-DF2": 0.25, "r²SCAN+rVV10": 0.25, "optB88-vdW": 0.25, "RPBE": 0.35}}, "reaction_energy_eV": {"covered": {"rev-vdW-DF2": 0.09, "r²SCAN+rVV10": -0.01, "optB88-vdW": 0.06, "RPBE": 0.11, "range": "0.12 eV, of values near zero (0.10 eV without RPBE)", "signs": "too near zero to tell"}, "clean": {"rev-vdW-DF2": 0.2, "r²SCAN+rVV10": 0.34, "optB88-vdW": 0.16, "RPBE": -0.05}}, "rise_of_the_top_from_the_clean_face_eV": {"rev-vdW-DF2": 2.85, "r²SCAN+rVV10": 2.76, "optB88-vdW": 2.57, "RPBE": 3.02, "range": "0.45 eV, 16% of their mean size (0.28 eV without RPBE)", "signs": "agree"}, "rates": {"about": "By transition-state theory, at kT/h over the highest in free energy of the top and the two sides, with no tunnelling, diffusion or count of equivalent paths. Where two fragments meet, a constant is per site, and is to be multiplied by both coverages. The adsorbate's atoms vibrate harmonically on a rigid slab, with imaginary modes and those under 50 cm⁻¹ raised to that, which understates the entropy of what is loosely bound. They leave out the layer's own vibrations and the entropy of its arrangements.", "°C": [200, 300, 400], "forward": {"rev-vdW-DF2_zero_point_change_to_the_top_eV": 0.0, "rev-vdW-DF2_prefactor_over_the_top_at_300_°C_per_s": "1.3e+12", "log10_rate_constant_per_s": {"rev-vdW-DF2": [4.8, 6.1, 7.0], "r²SCAN+rVV10": [5.0, 6.2, 7.1], "optB88-vdW": [5.2, 6.4, 7.2], "RPBE": [2.3, 4.0, 5.2], "range": [2.9, 2.4, 2.0], "range_without_RPBE": [0.4, 0.3, 0.2]}}, "backward": {"rev-vdW-DF2_zero_point_change_to_the_top_eV": -0.02, "rev-vdW-DF2_prefactor_over_the_top_at_300_°C_per_s": "1.1e+12", "log10_rate_constant_per_s": {"rev-vdW-DF2": [6.0, 7.1, 7.8], "r²SCAN+rVV10": [5.0, 6.3, 7.1], "optB88-vdW": [6.0, 7.1, 7.9], "RPBE": [3.6, 5.1, 6.2], "range": [2.4, 2.0, 1.7], "range_without_RPBE": [1.0, 0.8, 0.8]}}}, "in_rev-vdW-DF2": {"apart": {"Al(CH3)3F*": "F to 1 Al", "Al(CH3)3*": "it lies clear of the slab", "F*": "F to 2 Al"}, "along_the_path": {"before": {"eV_against_the_top_on_the_structures_mesh": -0.01, "parting_Al1–F14_Å": 2.02, "bonded": "F to 1 Al"}, "top": {"eV_against_the_top_on_the_structures_mesh": 0.0, "parting_Al1–F14_Å": 2.17, "bonded": "F to 2 Al"}, "after": {"eV_against_the_top_on_the_structures_mesh": -0.11, "parting_Al1–F14_Å": 2.98, "bonded": "F to 2 Al"}}, "at_the_top": {"bonds_to_the_slab_Å": {"F14–Al(s)": [1.8, 2.35]}, "own_bonds_Å": {"Al1–C2": 1.98, "Al1–C6": 1.98, "Al1–C10": 1.98, "Al1–F14": 2.17}, "bader_charge_e": -0.65, "bader_charges_e": {"Al1": 2.29, "C2": -0.67, "C6": -0.67, "C10": -0.67, "F14": -0.92}, "work_function_eV": {"the_layer_alone": 6.17, "with_it": 6.17}, "wavenumbers_cm-1": "22 40 48 90 123 130 134 140 160 162 167 204 211 232 416 506 510 515 556 557 560 616 619 676 1046 1046 1125 1389 1391 1392 1395 1397 1406 2925 2928 2930 3002 3003 3005 3028 3032 3034", "to_the_nearest_spectators_Å": ["H8–F(l) 2.55", "H3–F(l) 2.57", "F14–F(l) 2.58"], "structure_Å": "Al1 0.00 0.00 3.34; C2 1.94 0.03 3.72; H3 2.46 0.88 3.26; H4 2.04 0.14 4.82; H5 2.45 -0.90 3.43; C6 -0.98 1.68 3.75; H7 -2.03 1.65 3.43; H8 -0.49 2.57 3.31; H9 -0.96 1.79 4.84; C10 -0.94 -1.69 3.75; H11 -0.94 -1.79 4.85; H12 -0.44 -2.57 3.33; H13 -1.99 -1.69 3.42; F14 -0.01 0.06 1.17; Al(s) 0.45 1.26 -0.10; Al(s) -0.91 -1.21 -0.59; F(l) -0.85 3.63 1.02; F(l) 3.87 0.61 1.13; F(l) 1.41 2.21 1.08"}}, "notes": ["Al(CH3)3F* is bound differently on the clean face (Al to 4 Al and 1 Ru; C to 1 Al (×3); F to 1 Al), so the two faces' values are of unlike states.", "Al(CH3)3* is bound differently on the clean face (Al to 4 Al and 1 Ru; C to 1 Al (×2)), so the two faces' values are of unlike states.", "The two faces' tops are bound in unlike ways, so their difference includes a change of path."], "doubts": ["Some of these results are doubtful; see the notes after them."], "notes_on_the_results": {"doubts": ["Al(CH3)3F*, with the layer, moves an atom of the slab by about 1.16 Å, so it doesn't simply lie on the face as that was cut.", "In rev-vdW-DF2 3 of 4 starts of Al(CH3)3F* didn't stay as they were. The lowest of those moved an atom of the surface by 2.0 Å, 0.19 eV below the given state, which may be short-lived.", "Al(CH3)3*, with the layer, moves an atom of the slab by about 0.8 Å, so it doesn't simply lie on the face as that was cut.", "In rev-vdW-DF2 3 of 7 starts of Al(CH3)3* didn't stay as they were. The lowest of those moved an atom of the surface by 2.2 Å, 0.59 eV below the given state, which may be short-lived.", "F*, with the layer, moves an atom of the slab by about 1.0 Å, so it doesn't simply lie on the face as that was cut.", "On a rigid slab the saddle has no imaginary mode, so its lowest one is left out of the rates.", "The top, with the layer, moves an atom of the slab by about 0.94 Å, so it doesn't simply lie on the face as that was cut."]}, "run_times": ["a search for a fragment's layers with the learned potential PET-MAD (109 atoms): 2,915 s on 16 vCPUs (AMD EPYC).", "anneals by molecular dynamics, and relaxations with a learned potential, and not DFT (102 atoms): 121 s on one shared H100.", "relaxations with a learned potential, and not DFT (102 atoms): 2 s on one shared H100.", "rev-vdW-DF2 relaxation of a slab in our DFT code, 5 runs (102 atoms): 90 to 351 s each on 16 vCPUs (AMD EPYC, Intel Xeon).", "rev-vdW-DF2 single point on a slab in our DFT code, with a search for lower electronic states, 4 runs (102 to 116 atoms): 79 to 1,492 s each on 16 vCPUs (AMD EPYC, Intel Xeon).", "a search for a fragment's poses with the learned potential PET-MAD (98 atoms): 551 s on 16 vCPUs (AMD EPYC).", "a search for a step's saddles with the learned potential PET-MAD, 3 runs (98 to 116 atoms): 1,452 to 5,386 s each on 16 vCPUs (AMD EPYC, Intel Xeon).", "a search for a fragment's poses among spectators with the learned potential PET-MAD (116 atoms): 677 s on 16 vCPUs (AMD EPYC).", "rev-vdW-DF2 search for a saddle and its ends in our DFT code, with the learned potential PET-MAD choosing the steps, 3 runs (116 atoms): 384 to 1,821 s each on 16 vCPUs (Intel Xeon).", "r²SCAN+rVV10 single point on a slab in our DFT code, with a search for lower electronic states, 2 runs (102 to 116 atoms): 155 to 275 s each on 16 vCPUs (AMD EPYC).", "optB88-vdW single point on a slab in our DFT code, with a search for lower electronic states, 2 runs (102 to 116 atoms): 50 to 84 s each on 16 vCPUs (AMD EPYC).", "RPBE single point on a slab in our DFT code, with a search for lower electronic states, 2 runs (102 to 116 atoms): 50 to 133 s each on 16 vCPUs (AMD EPYC, Intel Xeon).", "rev-vdW-DF2 relaxation of a held top in our DFT code, with the learned potential PET-MAD choosing the steps (116 atoms): 134 s on 16 vCPUs (Intel Xeon).", "rev-vdW-DF2 force constants of an adsorbate by finite differences in our DFT code, 3 runs (116 atoms): 437 to 615 s each on 16 vCPUs (AMD EPYC)."]}